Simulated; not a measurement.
{"formula": "K4RaCl6", "space_group": "Cmcm", "property": "electric field gradients and quadrupole couplings", "method": {"name": "r²SCAN+rVV10", "program": "dft", "known_error": "In our tests on 74 crystals, 83 quadrupole couplings of various elements lay typically 10% from the measured ones, and within 25% four times in five, though small ones can be far off."}, "notes": ["The gradients are for atoms at rest. Vzz is the tensor's principal value of largest size. A coupling is the size of eQVzz/h, for the isotope's tabulated quadrupole moment Q (Stone, IAEA, INDC(NDS)-0833, 2021). A site's number counts its element's sites in the structure's order.", "We haven't compared a gradient at Ra with measurement, so the known error doesn't cover it.", "The values leave out spin–orbit coupling.", "The remaining notes are on the crystal's structure and ground state.", "Nearly all the compounds of Ra from which the hull is built are copies of like elements' compounds, so a missing competing phase is likelier than usual.", "The gap of a halide in r²SCAN+rVV10 is typically 25 to 35% too narrow, by our tests."], "caution": "Some of these results are doubtful; see the notes after them.", "structure": {"cell": {"a": 4.427, "b": 14.465, "c": 21.592}, "sites": [["K", "8f", 0, 0.09, 0.1287], ["K", "8f", 0, 0.3592, 0.0393], ["Ra", "4c", 0, 0.8381, 0.25], ["Cl", "4a", 0, 0, 0], ["Cl", "4c", 0, 0.1869, 0.25], ["Cl", "8f", 0, 0.2664, 0.5948], ["Cl", "8f", 0, 0.446, 0.167]], "relaxed_in": "r²SCAN+rVV10", "starting_structure": "a guess, made by putting other elements into another crystal's structure, with its cell estimated from like compounds, by learned potentials and a fit to DFT's volumes"}, "values": {"sites": {"K1": {"Vzz_1e21_V_per_m2": -1.12, "asymmetry": 0.4, "isotope": "39K", "quadrupole_coupling_size_MHz": 1.63, "highest_NQR_line_MHz": 0.837}, "K2": {"Vzz_1e21_V_per_m2": 0.41, "asymmetry": 0.83, "isotope": "39K", "quadrupole_coupling_size_MHz": 0.599, "highest_NQR_line_MHz": 0.332}, "Ra": {"Vzz_1e21_V_per_m2": -15.1, "asymmetry": 0.69}, "Cl1": {"Vzz_1e21_V_per_m2": -0.74, "asymmetry": 0.37, "Vzz_axis": "at 39° to its shortest bond (to K)", "isotope": "35Cl", "quadrupole_coupling_size_MHz": 1.46, "highest_NQR_line_MHz": 0.745}, "Cl2": {"Vzz_1e21_V_per_m2": -1.47, "asymmetry": 0.68, "Vzz_axis": "along c", "isotope": "35Cl", "quadrupole_coupling_size_MHz": 2.9, "highest_NQR_line_MHz": 1.56}, "Cl3": {"Vzz_1e21_V_per_m2": 1.42, "asymmetry": 0.02, "Vzz_axis": "towards a neighbouring K", "isotope": "35Cl", "quadrupole_coupling_size_MHz": 2.81, "highest_NQR_line_MHz": 1.41}, "Cl4": {"Vzz_1e21_V_per_m2": -2.9, "asymmetry": 0.22, "Vzz_axis": "towards a neighbouring K", "isotope": "35Cl", "quadrupole_coupling_size_MHz": 5.73, "highest_NQR_line_MHz": 2.89}}}, "ground_state": {"method": "r²SCAN+rVV10", "program": "dft", "energy_above_hull_meV_per_atom": 34, "magnetic_order": "none"}, "notes_on_the_results": {"notes": ["By Löwdin's projections, Cl2's p orbital along the axis of Vzz holds 1.89 electrons, and the two across it 1.86 each on average; Cl3's p orbital along the axis of Vzz holds 1.90 electrons, and the two across it 1.93 each on average; Cl4's p orbital along the axis of Vzz holds 1.91 electrons, and the two across it 1.87 each on average. These counts move charge from anions to cations, so they compare only between sites with like neighbours, and to about 0.03 electron. In our tests an imbalance of under 0.2 electron followed the gradient poorly.", "Where the asymmetry is near 1, Vzz's sign and axis say little."]}, "run_times": {"this_property": ["r²SCAN+rVV10 single point with electric field gradients (22 atoms, 54 k-points): 33 s on 16 vCPUs (Intel Xeon).", "r²SCAN+rVV10 single point (22 atoms, 54 k-points): 53 s on 16 vCPUs (Intel Xeon).", "Together these used 23 vCPU-minutes."]}}